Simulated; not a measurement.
{"formula": "ScPt2Al4", "space_group": "Pnma", "property": "electric field gradients and quadrupole couplings", "method": {"name": "r²SCAN", "program": "dft", "known_error": "These runs use's own PAW data, which differ from the ground state's."}, "notes": ["The gradients are for atoms at rest. Vzz is the tensor's principal value of largest size. A coupling is the size of eQVzz/h, for the isotope's tabulated quadrupole moment Q (Stone, IAEA, INDC(NDS)-0833, 2021). A site's number counts its element's sites in the structure's order.", "Spin–orbit coupling is left out, which can move the gradients at and beside Pt. In our tests it moved some heavy elements' by next to nothing, and Bi's in Bi₂Se₃ by over half."], "caution": "Some of these results are doubtful; see the notes after them.", "structure": {"cell": {"a": 16.756, "b": 4.171, "c": 6.669}, "sites": [["Sc", "4c", 0.1419, 0.25, 0.0249], ["Pt", "4c", 0.2162, 0.25, 0.5451], ["Pt", "4c", 0.4614, 0.25, 0.746], ["Al", "4c", 0.0671, 0.25, 0.4815], ["Al", "4c", 0.3063, 0.25, 0.2464], ["Al", "4c", 0.3145, 0.25, 0.8365], ["Al", "4c", 0.4659, 0.25, 0.3634]], "relaxed_in": "r²SCAN", "starting_structure": "a calculated one from the Alexandria database"}, "values": {"sites": {"Sc": {"Vzz_1e21_V_per_m2": 2.84, "asymmetry": 0.23, "isotope": "45Sc", "quadrupole_coupling_size_MHz": 15.1, "highest_NQR_line_MHz": 3.22}, "Pt1": {"Vzz_1e21_V_per_m2": 8.06, "asymmetry": 0.99}, "Pt2": {"Vzz_1e21_V_per_m2": 10.5, "asymmetry": 0.0, "Vzz_axis": "towards a neighbouring Al"}, "Al1": {"Vzz_1e21_V_per_m2": -2.0, "asymmetry": 0.21, "isotope": "27Al", "quadrupole_coupling_size_MHz": 7.11, "highest_NQR_line_MHz": 2.11}, "Al2": {"Vzz_1e21_V_per_m2": 1.59, "asymmetry": 0.08, "isotope": "27Al", "quadrupole_coupling_size_MHz": 5.64, "highest_NQR_line_MHz": 1.69}, "Al3": {"Vzz_1e21_V_per_m2": -0.65, "asymmetry": 0.72, "isotope": "27Al", "quadrupole_coupling_size_MHz": 2.3, "highest_NQR_line_MHz": 0.636}, "Al4": {"Vzz_1e21_V_per_m2": 2.32, "asymmetry": 0.06, "isotope": "27Al", "quadrupole_coupling_size_MHz": 8.23, "highest_NQR_line_MHz": 2.47}}}, "ground_state": {"method": "r²SCAN", "program": "dft", "energy_above_hull_meV_per_atom": 40, "magnetic_order": "none"}, "notes_on_the_results": {"notes": ["At Pt1, a coarser mesh of k-points changes the gradient by 7%.", "At Pt2, a coarser mesh of k-points changes the gradient by 7%.", "By Löwdin's projections in the DFT code, Pt1's d orbitals hold 9.04 electrons, and dxy + dx²−y² − (dxz + dyz)/2 − dz² is +0.01, with z along the axis of Vzz; Pt2's d orbitals hold 9.05 electrons, and dxy + dx²−y² − (dxz + dyz)/2 − dz² is −0.02, with z along the axis of Vzz. These counts move charge from anions to cations, so they compare only between sites with like neighbours, and to about 0.03 electron. A positive imbalance makes Vzz more positive, but uneven p orbitals, which aren't counted, often outweigh it.", "The gradient at Pt1 and Pt2 is what is left of large parts that cancel.", "At Sc, Al1, Al2, Al3 and Al4, a coarser mesh of k-points may change the gradient by up to a quarter, or by 0.04 × 10²¹ V/m² where it is small.", "We haven't compared a gradient at Pt1 and Pt2 with measurement, so the known error doesn't cover it.", "Where the asymmetry is near 1, Vzz's sign and axis say little."]}, "run_times": {"this_property": ["r²SCAN single point with electric field gradients (28 atoms, 216 k-points): 1.9 min on 4 vCPUs (Intel Xeon).", "r²SCAN single point with electric field gradients on a coarser k-mesh as a check (28 atoms, 120 k-points): 40 s on 4 vCPUs (Intel Xeon).", "r²SCAN single point (28 atoms, 192 k-points): 40 s on 16 vCPUs (Intel Xeon).", "Together these used 21 vCPU-minutes."]}}